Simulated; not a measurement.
{"series": "O K edges: perfect cells of amorphous In–Ga–Zn oxides with In:Ga = 1:2", "what_changes": "Zn's share of the cations, and the rate of cooling where the members' names differ in it", "about": "These values are gathered from the members' own records, and the series may have further members that aren't given here. A pair of members is compared in the methods that have both. The methods disagree on it if two put it in opposite orders, each by more than any stated margin, and it's otherwise too close to tell if one is within that margin. Signs are counted likewise. A percentage is null where the mean size is within the margin. Agreement between methods doesn't show that they're right.", "quantities": [{"quantity": "the mean over a film of the edge of an O drawn at random, in eV", "methods_and_checks": ["Plane-wave PAW DFT in VASP 6.6.1, with the potentials In_d, Ga_d_GW, Zn, O and H, at 450 eV, in a periodic amorphous cell of about 72 metal atoms, made self-consistent at the one k-point (¼, ¼, ¼). Each run begins with a rough one in PBEsol, which in a charged cell gives a BRMIX warning, as it starts from neutral atoms. Every run is a single point at a structure that r²SCAN relaxed in our DFT code, in a cell that a learned potential had quenched. The O K edge is the absorption of X-rays by one O's 1s electron, in the dipole approximation, as the mean of three polarisations. The cell is made self-consistent, without spin, with a whole 1s electron or half of one taken from that O and from the cell, in the meta-GGA r²SCAN or LAK. With that density held, the empty levels are found at four special k-points. A line's energy is its level, plus the cost in total energy of the whole hole in the same functional, plus one constant for each method, which puts crystalline ZnO's highest peak at 537.6 eV, the median of seven published spectra, which span 1.1 eV. Lines are Gaussians, 1 eV wide at half height, and there are no vibrations or excitations of a second electron. Everything is for 528 to 548 eV. The edge is where the cross-section first reaches 0.25 Mb, the mean energy is weighted by it, and a peak is a maximum that stands out by 3% of the highest. An initial-state shift is the depth of r²SCAN's 1s level with no hole, less the mean in the perfect cell. The O were drawn at random. In, Ga and Zn count as bonded to O within 2.65, 2.35 and 2.5 Å, and to H within 2.45, 2.2 and 2.25, and H to O within 1.3. At three sites in r²SCAN with a whole hole, a 3×3×3 mesh in place of the four k-points changed the cross-section by 1% on average, and moved the edge and peaks by at most 0.1 eV, though a faint peak can come or go. No larger cell was tried, and no second code has repeated a spectrum. Six measured peaks of crystalline β-Ga₂O₃, In₂O₃ and Mg(OH)₂ were compared with our nearest ones. On the scale that we had fixed beforehand, from the highest peaks of ZnO and MgO, r²SCAN's with a whole hole were 1.0 eV off on average, or 30% of the peaks' spacing, which misses our bar of 15%. That matched different peaks of MgO, so after seeing the spectra we set the scale here on ZnO alone. On it the miss is 0.5 eV (15%) with a whole hole in either functional, which is no fresh test. Half a hole does as well on the oxides, but gives no separate first peak in the hydroxide. The heights weren't checked, and we found no measured spectrum of a film like these or of a defect. The methods share their atoms, so they can agree on a difference that is only the sample's scatter."], "members": [{"member": "In:Ga:Zn = 1:2:0, cooled at 10 K/ps", "note": "Over 64 values, with a standard error of about 0.06.", "r²SCAN, whole hole": 532.34, "r²SCAN, half a hole": 532.36, "LAK, whole hole": 532.31}, {"member": "In:Ga:Zn = 1:2:1, cooled at 10 K/ps", "note": "Over 64 values, with a standard error of about 0.06.", "r²SCAN, whole hole": 532.27, "r²SCAN, half a hole": 532.26, "LAK, whole hole": 532.21}], "agreement": {"margin": 0.09, "all methods": {"on_each_member's_sign": {"agree": 2, "disagree": 0}, "on_each_pair's_order": {"agree": 0, "disagree": 0, "too_close_to_tell": 1}}, "r²SCAN, half a hole against r²SCAN, whole hole": {"on_each_member's_sign": {"agree": 2, "disagree": 0}, "on_each_pair's_order": {"agree": 0, "disagree": 0, "too_close_to_tell": 1}, "mean_difference": 0.005, "mean_absolute_difference_as_percent_of_the_mean_size": 0.0, "mean_absolute_difference_in_changes_between_members_as_percent_of_their_mean_size": null}, "LAK, whole hole against r²SCAN, whole hole": {"on_each_member's_sign": {"agree": 2, "disagree": 0}, "on_each_pair's_order": {"agree": 0, "disagree": 0, "too_close_to_tell": 1}, "mean_difference": -0.045, "mean_absolute_difference_as_percent_of_the_mean_size": 0.0, "mean_absolute_difference_in_changes_between_members_as_percent_of_their_mean_size": null}}}, {"quantity": "the mean over a film of the mean energy of an O drawn at random, in eV", "methods_and_checks": ["Plane-wave PAW DFT in VASP 6.6.1, with the potentials In_d, Ga_d_GW, Zn, O and H, at 450 eV, in a periodic amorphous cell of about 72 metal atoms, made self-consistent at the one k-point (¼, ¼, ¼). Each run begins with a rough one in PBEsol, which in a charged cell gives a BRMIX warning, as it starts from neutral atoms. Every run is a single point at a structure that r²SCAN relaxed in our DFT code, in a cell that a learned potential had quenched. The O K edge is the absorption of X-rays by one O's 1s electron, in the dipole approximation, as the mean of three polarisations. The cell is made self-consistent, without spin, with a whole 1s electron or half of one taken from that O and from the cell, in the meta-GGA r²SCAN or LAK. With that density held, the empty levels are found at four special k-points. A line's energy is its level, plus the cost in total energy of the whole hole in the same functional, plus one constant for each method, which puts crystalline ZnO's highest peak at 537.6 eV, the median of seven published spectra, which span 1.1 eV. Lines are Gaussians, 1 eV wide at half height, and there are no vibrations or excitations of a second electron. Everything is for 528 to 548 eV. The edge is where the cross-section first reaches 0.25 Mb, the mean energy is weighted by it, and a peak is a maximum that stands out by 3% of the highest. An initial-state shift is the depth of r²SCAN's 1s level with no hole, less the mean in the perfect cell. The O were drawn at random. In, Ga and Zn count as bonded to O within 2.65, 2.35 and 2.5 Å, and to H within 2.45, 2.2 and 2.25, and H to O within 1.3. At three sites in r²SCAN with a whole hole, a 3×3×3 mesh in place of the four k-points changed the cross-section by 1% on average, and moved the edge and peaks by at most 0.1 eV, though a faint peak can come or go. No larger cell was tried, and no second code has repeated a spectrum. Six measured peaks of crystalline β-Ga₂O₃, In₂O₃ and Mg(OH)₂ were compared with our nearest ones. On the scale that we had fixed beforehand, from the highest peaks of ZnO and MgO, r²SCAN's with a whole hole were 1.0 eV off on average, or 30% of the peaks' spacing, which misses our bar of 15%. That matched different peaks of MgO, so after seeing the spectra we set the scale here on ZnO alone. On it the miss is 0.5 eV (15%) with a whole hole in either functional, which is no fresh test. Half a hole does as well on the oxides, but gives no separate first peak in the hydroxide. The heights weren't checked, and we found no measured spectrum of a film like these or of a defect. The methods share their atoms, so they can agree on a difference that is only the sample's scatter."], "members": [{"member": "In:Ga:Zn = 1:2:0, cooled at 10 K/ps", "note": "Over 64 values, with a standard error of about 0.04.", "r²SCAN, whole hole": 538.67, "r²SCAN, half a hole": 539.03, "LAK, whole hole": 538.65}, {"member": "In:Ga:Zn = 1:2:1, cooled at 10 K/ps", "note": "Over 64 values, with a standard error of about 0.04.", "r²SCAN, whole hole": 538.61, "r²SCAN, half a hole": 538.96, "LAK, whole hole": 538.58}], "agreement": {"margin": 0.06, "all methods": {"on_each_member's_sign": {"agree": 2, "disagree": 0}, "on_each_pair's_order": {"agree": 0, "disagree": 0, "too_close_to_tell": 1}}, "r²SCAN, half a hole against r²SCAN, whole hole": {"on_each_member's_sign": {"agree": 2, "disagree": 0}, "on_each_pair's_order": {"agree": 0, "disagree": 0, "too_close_to_tell": 1}, "mean_difference": 0.355, "mean_absolute_difference_as_percent_of_the_mean_size": 0.1, "mean_absolute_difference_in_changes_between_members_as_percent_of_their_mean_size": null}, "LAK, whole hole against r²SCAN, whole hole": {"on_each_member's_sign": {"agree": 2, "disagree": 0}, "on_each_pair's_order": {"agree": 0, "disagree": 0, "too_close_to_tell": 1}, "mean_difference": -0.025, "mean_absolute_difference_as_percent_of_the_mean_size": 0.0, "mean_absolute_difference_in_changes_between_members_as_percent_of_their_mean_size": null}}}]}